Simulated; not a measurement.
{"formula": "LaRhAs2", "space_group": "R-3m", "property": "plasma frequency and Fermi velocity", "method": {"name": "r²SCAN", "program": "The DFT code and BoltzTraP2 26.3.1", "known_error": "In our tests on 28 metals, its plasma frequencies missed the measured ones by 13% in the median and were mostly too high, most of all in the magnets Fe and FeSn, at 1.7 and 2.6 times the measured."}, "notes": ["The sums over the Fermi surface are at 300 K, without spin–orbit coupling. The plasma frequency is Drude's, unscreened. All electrons are taken to have one mean free path λ, which isn't calculated. Correlations that make electrons heavier are left out."], "caution": "Some of these results are doubtful; see the notes after them.", "structure": {"cell": {"a": 4.075, "c": 17.234}, "sites": [["La", "3a", 0, 0, 0], ["Rh", "3b", 0, 0, 0.5], ["As", "6c", 0, 0, 0.2266]], "relaxed_in": "r²SCAN", "starting_structure": "a calculated one from the Alexandria database"}, "values": {"plasma_frequency_eV": 1.09, "rms_fermi_velocity_1e5_m_per_s": 4.47, "resistivity_times_mean_free_path_1e-16_ohm_m2": 213, "lowest_plasma_frequency_eV": 0.72, "highest_plasma_frequency_eV": 1.24, "resistivity_times_mean_free_path_along_best_axis_1e-16_ohm_m2": 175, "resistivity_times_mean_free_path_along_worst_axis_1e-16_ohm_m2": 378}, "ground_state": {"method": "r²SCAN", "program": "dft", "energy_above_hull_meV_per_atom": 91, "magnetic_order": "none"}, "notes_on_the_results": {"notes": ["The plasma frequency is 1.24 eV in the ab plane and 0.72 along c, with a root mean square of 1.09. On their own k-mesh, these sums have 0.047 states per eV and atom at the Fermi level.", "The resistivity times λ is 175 × 10⁻¹⁶ Ω m² in the ab plane and 378 along c, with a harmonic mean of 213.", "A check of the slopes at some points suggests that the interpolation makes the plasma frequency about 5% too high.", "In this method it has few carriers, whose number rests on a slight overlap of the bands, so these figures are only rough.", "The remaining notes are on the crystal's structure and ground state.", "Another structure of this formula, one from Alexandria in space group Cmcm, lies 24 meV per atom below the crystal.", "The ground state's bands, in r²SCAN, touch or overlap only slightly, and that functional can close a real gap."]}, "run_times": {"this_property": ["r²SCAN single point with band energies, 7 runs (4 atoms, 675 k-points): from 15 s (bands at 133 k-points) to 27 s (bands at 320 k-points) on 4 vCPUs (Intel Xeon), summing to 2.2 min.", "r²SCAN single point with band energies, 10 runs (4 atoms, 675 k-points): from 9 s (bands at 786 k-points) to 31 s (bands at 2,708 k-points) on 16 vCPUs (Intel Xeon), summing to 3.2 min.", "BoltzTraP2, band interpolation and Boltzmann transport, 4 runs (4 atoms, 3 bands): from 3 s (133 irreducible k-points) to 20 s (1,887 irreducible k-points) on 4 vCPUs (AMD EPYC), summing to 34 s.", "BoltzTraP2, band interpolation and Boltzmann transport, 2 runs (4 atoms, 3 bands): 1.9 min (5,538 irreducible k-points) and 13 min (16,243 irreducible k-points) on 32 vCPUs (AMD EPYC).", "Together these used 8.8 vCPU-hours."]}}